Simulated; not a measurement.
{"formula": "RaHg4", "space_group": "I4/mmm", "property": "optical response and colour of a metal", "method": {"name": "r²SCAN", "program": "dft", "known_error": "In our tests on 21 metals, its reflectance near 633 nm missed the measured one by 4 percentage points in the median, but by 19 to 28 in copper, TiN and AuAl₂, and in an earlier test by 38 in VN."}, "notes": ["The spectrum is that of independent particles, without local fields or spin–orbit coupling. The free electrons' damping isn't calculated, but taken as 0.1 eV. The transitions between bands are smeared by 0.1 eV, and their lifetimes, which would smooth peaks and dips, are left out.", "A reflectance is a flat surface's at normal incidence, and the colour is that of its mirror reflection in daylight. They and ε are means over polarisations. The film is free-standing and has that mean ε, and the sunlight is AM1.5G. The sphere is far smaller than the wavelength, and a value for a range is a mean over photon energy.", "The lowest plasmon is taken as the first energy at which ε₁ rises through zero with an ε₂ under 2, or under 5 if that zero is sharp. The strongest peak of energy loss can lie far higher.", "The remaining notes are on the crystal's structure and ground state.", "Nearly all the compounds of Ra from which the hull is built are copies of like elements' compounds, so a missing competing phase is likelier than usual."], "values": {"unscreened_plasma_energy_of_free_electrons_eV": 4.29, "least_unscreened_plasma_energy_over_polarisations_eV": 3.89, "polarisation_of_plasmon_and_onset": "across c", "lowest_plasmon_eV": 6.61, "interband_onset_eV": null, "reflectance_percent": {"450 nm": 55, "550 nm": 62, "633 nm": 64, "650 nm": 63}, "permittivity_at_633_nm": {"ε1": -9.3, "ε2": 20}, "interband_ε2": {"0.5 eV": 55, "0.75 eV": 16, "1 eV": 17, "1.25 eV": 30, "1.5 eV": 32, "2 eV": 19, "3 eV": 9.5, "5 eV": 2.4}, "plasmonic_quality_−ε1/ε2_at_633_nm": 0.47, "colour_CIELAB": {"L*": 83, "a*": -1, "b*": 6, "C*": 6}, "sunlight_absorbed_by_an_opaque_piece_percent": 37, "daylight_through_a_10_nm_film_percent": 27, "width_of_hyperbolic_range_eV": 0.0, "absorption_of_a_small_sphere_in_water_um2_per_um3": {"400 to 700 nm": 20, "700 to 1350 nm": 5.4}, "mean_interband_ε2_from_800_to_2500_nm": 26}, "structure": {"cell": {"a": 7.241, "c": 5.772}, "sites": [["Ra", "2a", 0, 0, 0], ["Hg", "8j", 0.2001, 0.5, 0]], "relaxed_in": "r²SCAN", "starting_structure": "a guess, made by putting other elements into another crystal's structure, with its cell estimated from like compounds, by learned potentials and a fit to DFT's volumes"}, "ground_state": {"method": "r²SCAN", "program": "dft", "energy_above_hull_meV_per_atom": 0, "magnetic_order": "none"}, "notes_on_the_results": {"notes": ["The free electrons' plasma energy is 4.29 eV (4.5 across c and 3.9 along c). The plasmon is given for light polarised across c, where the crystal conducts best. That polarisation's ε₁ first rises through zero at 0.94 eV, but with an ε₂ of 16 that is too damped to count as a plasmon. The lowest zero that is sharp, or has little loss, is the plasmon at 6.61 eV. By axis, the lowest plasmons are: 6.61 eV (a zero at 0.94 eV is too damped) across c and 6.40 eV (a zero at 1.23 eV is too damped) along c.", "Up to 8 eV, the mean ε₂ of the transitions between bands has a local peak of 32 at 1.4 eV. For light polarised across c, the ε₂ of the transitions between bands is already over 1 at 0.3 eV, the lowest energy that is looked at, so no onset is given. A clear window, in which it stays under 1 just above the plasmon, is looked for only where the plasmon lies under 5 eV.", "At 633 nm, depending on the polarisation, it reflects 66% across c and 59% along c, a contrast of 7 points.", "Between 0.5 and 5 eV, a small sphere of it in water absorbs with its most prominent peak at 4.87 eV, where its cross-section for each volume is 175 μm² per μm³ and ε is −2.8 + 2.3i for the polarisation that absorbs most. The sphere's plasmon needs ε₁ near −3.5 and a small ε₂.", "From 0.95 eV to 1.23 eV, ε₁ is negative for one polarisation and positive for another, and that is the widest of several such stretches. But to count as hyperbolic it has to be larger in size than ε₂ in both, and no such range is 0.05 eV wide. Within that stretch it comes nearest at 1.03 eV, where ε is 11 + 24i across c and −7.2 + 16i along c.", "The remaining notes are on the crystal's structure and ground state.", "The crystal's relaxation began in space group I4/m with 5 atoms in the primitive cell, and ended within 0.03 Å of the higher symmetry of space group I4/mmm."]}, "run_times": {"this_property": ["r²SCAN single point with independent-particle optics (5 atoms, 360 k-points, 47 empty bands, k·p interpolation between the k-points): 20 min on 4 vCPUs (Intel Xeon)."]}}